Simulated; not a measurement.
{"formula": "SrIr2Al9", "space_group": "P6/mmm", "property": "Bader charges", "method": {"name": "r²SCAN, with Bader's analysis of the density", "program": "our DFT code", "known_error": "In our tests on over 100 crystals, our DFT code's and VASP's mean charges of an element differed by 0.01 e in the median, and by about 0.3 e at most, in perchlorates, where our DFT code's match a calculation with all the electrons."}, "notes": ["Sites are numbered by element in the order of the structure's list, and are given only where an element's atoms differ by 0.05 e or more.", "A Bader charge is not an oxidation state: in a salt it's usually smaller, and in an alloy it also counts how the atoms share the space.", "Our own script averages the atoms' charges, and gives any maximum of the density on a bond between two like atoms of a non-metal or metalloid to those atoms.", "Electrons between the atoms, as in an electride, count as an atom's unless the density has a maximum there.", "The values leave out spin–orbit coupling."], "structure": {"cell": {"a": 8.126, "c": 4.003}, "sites": [["Sr", "1a", 0, 0, 0], ["Ir", "2c", "1/3", "2/3", 0], ["Al", "3f", 0.5, 0, 0], ["Al", "6m", 0.2117, 0.4234, 0.5]], "relaxed_in": "r²SCAN", "starting_structure": "a calculated one from the Open Quantum Materials Database"}, "values": {"mean_charges_e": {"Sr": 1.4, "Ir": -5.78, "Al": 1.13}, "charges_of_unlike_sites_e": {"Al1": 1.82, "Al2": 0.78}, "mean_basin_volumes_Å3": {"Sr": 21.6, "Ir": 43.0, "Al": 13.5}}, "ground_state": {"method": "r²SCAN", "program": "our DFT code", "energy_above_hull_meV_per_atom": 0, "magnetic_order": "none"}, "run_times": {"this_property": ["Our DFT code, r²SCAN single point with Bader charges (12 atoms, 432 k-points): 32 s on 4 vCPUs (AMD EPYC)."]}}